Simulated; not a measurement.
{"formula": "CsNdZnTe3", "space_group": "Cmcm", "property": "Bader charges", "method": {"name": "r²SCAN+rVV10, with Bader's analysis of the density", "program": "our DFT code", "known_error": "In our tests on ten compounds of lanthanides with 4f in the core, our DFT code's charge on the lanthanide was 0.03 to 0.08 e higher than VASP's, and no other element's differed by more."}, "notes": ["A Bader charge is not an oxidation state: in a salt it's usually smaller, and in an alloy it also counts how the atoms share the space.", "Our own script averages the atoms' charges, and gives any maximum of the density on a bond between two like atoms of a non-metal or metalloid to those atoms.", "The values leave out spin–orbit coupling.", "The remaining notes are on the crystal's structure and ground state.", "Nd is calculated as trivalent, with its 4f electrons held in the core, so their moment and levels are left out. Its PAW file is pslibrary's, regenerated with an added f projector that was set by agreement with VASP.", "The gap in r²SCAN+rVV10 is typically 20 to 30% too narrow, by our tests.", "With spin–orbit coupling a gap in r²SCAN+rVV10 is usually too narrow, so it needn't be nearer the real one than the gap without.", "The ground state's values with spin–orbit coupling are our DFT code's without it, plus the changes that VASP finds in r²SCAN, since our DFT code can't add it with our PAW files that hold 4f electrons in the core."], "caution": "The crystal's structure or ground state is in some doubt; see the notes after the results.", "values": {"mean_charges_e": {"Cs": 0.79, "Nd": 1.77, "Zn": 0.53, "Te": -1.03}, "mean_basin_volumes_Å3": {"Cs": 39.4, "Nd": 20.9, "Zn": 16.9, "Te": 48.4}}, "structure": {"cell": {"a": 4.471, "b": 16.694, "c": 11.918}, "sites": [["Cs", "4c", 0, 0.2574, 0.25], ["Nd", "4a", 0, 0, 0], ["Zn", "4c", 0, 0.5407, 0.25], ["Te", "4c", 0, 0.9418, 0.25], ["Te", "8f", 0, 0.3736, 0.5635]], "relaxed_in": "r²SCAN+rVV10", "starting_structure": "a measured one from the Crystallography Open Database"}, "ground_state": {"method": "r²SCAN+rVV10", "program": "our DFT code", "energy_above_hull_meV_per_atom": 0, "magnetic_order_without_4f_moments": "none"}, "notes_on_the_results": {"notes": ["The remaining notes are on the crystal's structure and ground state.", "The ground state's band edges weren't searched for again with spin–orbit coupling, so its gap with that may be too wide."]}, "run_times": {"this_property": ["Our DFT code, r²SCAN+rVV10 single point with Bader charges (12 atoms, 120 k-points): 21 s on 16 vCPUs (AMD EPYC)."]}}